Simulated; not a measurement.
{"formula": "Ir2PdAl3", "space_group": "P4/mmm", "property": "Bader charges", "method": {"name": "r²SCAN, with Bader's analysis of the density", "program": "our DFT code", "known_error": "In our tests on over 100 crystals, our DFT code's and VASP's mean charges of an element differed by 0.01 e in the median, and by about 0.3 e at most, in perchlorates, where our DFT code's match a calculation with all the electrons."}, "notes": ["Sites are numbered by element in the order of the structure's list, and are given only where an element's atoms differ by 0.05 e or more.", "A Bader charge is not an oxidation state: in a salt it's usually smaller, and in an alloy it also counts how the atoms share the space.", "Our own script averages the atoms' charges, and gives any maximum of the density on a bond between two like atoms of a non-metal or metalloid to those atoms.", "Electrons between the atoms, as in an electride, count as an atom's unless the density has a maximum there.", "The values leave out spin–orbit coupling."], "values": {"mean_charges_e": {"Ir": -2.45, "Pd": -1.56, "Al": 2.15}, "charges_of_unlike_sites_e": {"Al1": 2.28, "Al2": 2.09}, "mean_basin_volumes_Å3": {"Ir": 23.5, "Pd": 20.8, "Al": 4.9}}, "structure": {"cell": {"a": 2.926, "c": 9.625}, "sites": [["Ir", "2g", 0, 0, 0.337], ["Pd", "1a", 0, 0, 0], ["Al", "1d", 0.5, 0.5, 0.5], ["Al", "2h", 0.5, 0.5, 0.1744]], "relaxed_in": "r²SCAN", "starting_structure": "a calculated one from the Alexandria database"}, "ground_state": {"method": "r²SCAN", "program": "our DFT code", "energy_above_hull_meV_per_atom": 14, "magnetic_order": "none"}, "run_times": {"this_property": ["Our DFT code, r²SCAN single point with Bader charges (6 atoms, 1,152 k-points): 15 s on 4 vCPUs (AMD EPYC)."]}}